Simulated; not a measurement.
{"formula": "Hf2WZn", "space_group": "P4/mmm", "property": "electric field gradients and quadrupole couplings", "method": {"name": "r²SCAN", "program": "dft", "known_error": "In our tests on 74 crystals, 83 quadrupole couplings of various elements lay typically 10% from the measured ones, and within 25% four times in five, though small ones can be far off."}, "notes": ["The gradients are for atoms at rest. Vzz is the tensor's principal value of largest size. A coupling is the size of eQVzz/h, for the isotope's tabulated quadrupole moment Q (Stone, IAEA, INDC(NDS)-0833, 2021).", "Spin–orbit coupling is left out, which can move the gradients at and beside Hf and W. In our tests it moved some heavy elements' by next to nothing, and Bi's in Bi₂Se₃ by over half.", "We haven't compared a gradient at W with measurement, so the known error doesn't cover it."], "caution": "Some of these results are doubtful; see the notes after them.", "structure": {"cell": {"a": 3.363, "c": 6.471}, "sites": [["Hf", "2g", 0, 0, 0.2416], ["W", "1c", 0.5, 0.5, 0], ["Zn", "1d", 0.5, 0.5, 0.5]], "relaxed_in": "r²SCAN", "starting_structure": "a calculated one from the Alexandria database"}, "values": {"sites": {"Hf": {"Vzz_1e21_V_per_m2": 5.52, "asymmetry": 0.0, "isotope": "177Hf", "quadrupole_coupling_size_MHz": 450, "highest_NQR_line_MHz": 96.4}, "W": {"Vzz_1e21_V_per_m2": 24.5, "asymmetry": 0.0}, "Zn": {"Vzz_1e21_V_per_m2": -1.31, "asymmetry": 0.0, "Vzz_axis": "along c (towards a neighbouring W)", "isotope": "67Zn", "quadrupole_coupling_size_MHz": 3.87, "highest_NQR_line_MHz": 1.16}}}, "ground_state": {"method": "r²SCAN", "program": "dft", "energy_above_hull_meV_per_atom": 98, "magnetic_order": "none"}, "notes_on_the_results": {"notes": ["At Hf and W, a coarser mesh of k-points may change the gradient by up to a quarter, or by 0.04 × 10²¹ V/m² where it is small."]}, "run_times": {"this_property": ["r²SCAN single point with electric field gradients (4 atoms, 13,750 k-points): 10 s on 16 vCPUs (AMD EPYC).", "r²SCAN single point with electric field gradients (4 atoms, 5,202 k-points): 54 s on 4 vCPUs (Intel Xeon).", "Together these used 6.3 vCPU-minutes."]}}